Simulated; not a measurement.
{"formula": "BiOCl", "space_group": "P4/nmm", "property": "the gap in a hybrid made for molecules, with unscreened exchange at long range", "method": {"name": "a long-range corrected hybrid, starting from the crystal as relaxed in r²SCAN+rVV10", "program": "dft", "settings": {"hybrid": "CAM-B3LYP"}, "run_in": "CAM-B3LYP", "as_run": ["The DFT code calculated the crystal as relaxed in r²SCAN+rVV10, with no atom moved, in CAM-B3LYP, which has 19% exact exchange at short range and 65% at long range, with parameters fitted to molecules."], "in_general": "CAM-B3LYP (Yanai et al., 2004) and LC-ωPBE (Vydrov and Scuseria, 2006) lack a crystal's screening. Spin–orbit coupling and zero-point motion are left out. Allowing for those, in our tests CAM-B3LYP's gaps were 1 to 3 eV too wide in semiconductors and main-group oxides, and LC-ωPBE's 4 to 5, reaching 5 and 7 with partly filled d shells. CAM-B3LYP was within about 1 eV in alkali halides and alkaline-earth fluorides. The DFT code gives the levels and the moments. Our own scripts find the band edges, taking levels between the k-mesh's points from a like hybrid of shorter range.", "caveats": ["Spin–orbit coupling, which is left out, may narrow this gap. In our tests on 266 insulators with bismuth, pooled over methods from PBE and r²SCAN to hybrids and G₀W₀, it took 0.45 eV off the gap in the median, and up to 1.7."]}, "notes": ["The DFT code calculated the crystal as relaxed in r²SCAN+rVV10, with no atom moved, in CAM-B3LYP, which has 19% exact exchange at short range and 65% at long range, with parameters fitted to molecules."], "structure": {"origin_choice": 2, "cell": {"a": 3.887, "c": 7.377}, "sites": [["Bi", "2c", 0.25, 0.25, 0.17], ["O", "2a", 0.75, 0.25, 0], ["Cl", "2c", 0.25, 0.25, 0.6492]], "relaxed_in": "r²SCAN+rVV10", "starting_structure": "a measured one from the Crystallography Open Database"}, "values": {"band_gap_by_CAM-B3LYP_in_eV": 6.38}, "notes_on_the_results": {"notes": ["Band gap (CAM-B3LYP): 6.38 eV, indirect, from a point near k = (0.41, 0, 0.48) to Z. The least direct gap is 6.97 eV, at Z. Spin–orbit coupling, which is left out, may narrow this gap. In our tests on 266 insulators with bismuth, pooled over methods from PBE and r²SCAN to hybrids and G₀W₀, it took 0.45 eV off the gap in the median, and up to 1.7. r²SCAN+rVV10's own gap is 2.98 eV, and its least direct gap is 3.42 eV. Here k is in the reciprocal axes of the conventional cell."]}, "run_times": {"this_calculation": ["CAM-B3LYP single point (6 atoms, 72 k-points): 10 s on 16 vCPUs (Intel Xeon).", "The DFT code, double-range-separated hybrid single point with band energies (6 atoms, 72 k-points, bands at 4 k-points): 37 s on 16 vCPUs (Intel Xeon).", "Together these used 13 vCPU-minutes."]}}